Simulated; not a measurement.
{"property": "migration barrier, by several methods", "host": "Al2O3", "host_structure": "θ-phase", "defect": "interstitial Cl", "charge": -1, "unpaired_electrons": 0, "definition": "The highest point of the lowest path that was found on which the guest can travel without end in at least one direction, counted from the defect's lowest form (a form is a relaxed local minimum), at a fixed charge and spin. As for diffusion in equilibrium, the path needn't pass through that form, though a guest that starts there has to get out of it first. The guest may take a host atom's site while that atom stays beside it (within 3.3 Å for the lowest form, unless the path has a lower one, and about 4.7 Å on the way, or 0.3 Å more in the larger cell). It leaves out the energy to form the defect, and any trapping at others. That path is r²SCAN's, for travel along [0 1 0]. A rough first look in r²SCAN tried the charges +1 and −1. This one was taken as the lowest of those over part of the gap. It needn't be the stable one at a given Fermi level.", "in_every_method": "The structures are r²SCAN's, in fixed supercells on the host's r²SCAN lattice, and the other methods' values are at those. A method shares the doubts of those that it builds on. There is no zero-point, thermal or spin–orbit term, and the two functionals have no added dispersion term. The values are for supercells with no spin polarisation, and a state with opposite moments on two parts of the defect can be lower. A charged cell has a uniform background, and no correction, which would nearly cancel in a barrier.", "check_against_measurements": "The only measured barriers of interstitials in oxides were of H, Li and He in TiO₂, SnO₂ and In₂O₃. The methods agreed far better with each other than with those. The search can miss a lower form or path, which no later method would mend, and a measured barrier can include trapping or be along a harder direction.", "methods": [{"method": "r²SCAN", "program": "dft", "how": "Plane-wave PAW DFT, on the host's r²SCAN lattice, with the supercell fixed and all atoms free. Forms were relaxed from many starts and joined by climbing-image elastic bands, in r²SCAN at 420 eV, in 100 sites with one mean-value k-point. The search then went on from its low forms and hops in 240 sites with the Γ point. In all it took 207 relaxations and 142 bands in r²SCAN. r²SCAN's barrier is from single points on the deciding structures, at 520 eV with one mean-value k-point. Those runs were made earlier, and aren't among the times below.", "known_error": "It missed 5 measured barriers in oxides by 0.42 eV on average (at worst 1.16 too low).", "barrier_eV": 0.46}, {"method": "HSE06", "program": "dft", "how": "r²SCAN's value, plus the change from r²SCAN to HSE06 in self-consistent single points, in 100 sites at 520 eV with one mean-value k-point.", "known_error": "It missed 5 measured barriers in oxides by 0.44 eV on average (at worst 1.17 too low).", "barrier_eV": 0.46}, {"method": "RPA+ on r²SCAN's orbitals", "program": "dft", "how": "r²SCAN's value, plus the change from r²SCAN to exact exchange with random-phase correlation and a local short-range correction, evaluated once on r²SCAN's orbitals. That is for the whole cell of 100 sites at 500 eV, without the cores' correlation, at the one k-point (½, ½, 0).", "known_error": "It missed 5 measured barriers in oxides by 0.47 eV on average (at worst 1.16 too low). Another k-point moved its change by up to 0.24 eV in a test with a small gap, and by 0.03 or less in four others.", "barrier_eV": 0.38, "each_run_with_its_scf": ["10.7 minutes on 32 vCPUs, with 18 GiB", "10.3 minutes on 32 vCPUs, with 18 GiB"]}, {"method": "RPA+ on HSE06's orbitals", "program": "dft", "how": "HSE06's value, plus the change from HSE06 to exact exchange with random-phase correlation and a local short-range correction, evaluated once on HSE06's orbitals. That is for the whole cell of 100 sites at 500 eV, without the cores' correlation, at the one k-point (½, ½, 0).", "known_error": "It missed 5 measured barriers in oxides by 0.47 eV on average (at worst 1.16 too low). Other k-points moved its change by up to 0.05 eV in five hops in Si and Ge.", "barrier_eV": 0.39, "each_run_with_its_scf": ["11.7 minutes on 32 vCPUs, with 27 GiB", "11.7 minutes on 32 vCPUs, with 27 GiB"]}, {"method": "CCSD(T) embedded in RPA+", "program": "dft", "how": "The value in RPA+ on HSE06's orbitals, plus the change when coupled cluster with singles, doubles and perturbative triples replaces it for 32 electrons on and around 1 Cl, 3 O and 14 Al, in the same cell and at the same k-point. It keeps about 8 to 11 virtual natural orbitals for each occupied one, with an MP2 correction for more. The rest of the crystal stays in RPA+.", "known_error": "It missed 5 measured barriers in oxides by 0.46 eV on average (at worst 1.13 too low). A larger region or more virtual orbitals moved it by up to 0.03 eV in five simple closed-shell hops.", "barrier_eV": 0.39, "each_run_with_its_scf_and_rpa": ["25.7 minutes on 32 vCPUs, with 28 GiB", "25.4 minutes on 32 vCPUs, with 28 GiB"]}], "warnings_in_those_runs": {"correlation_precision": "With these settings, the correlated method runs partly below double precision."}, "structures": {"about": "r²SCAN's places in the smaller cell, in Å, of the atoms near the change, at the minimum and then at the saddle, where like atoms are paired by nearness. The saddle needn't lie beside the minimum, so the arrows needn't show a single hop, and an atom's periodic image may be nearer to the guest than the place that is shown. A star marks CCSD(T)'s region.", "unit_cell_ang": [[11.807, 0.0, 0.0], [0.0, 2.909, 0.0], [-1.365, 0.0, 5.451]], "supercell_ang": [[4.539, -7.273, 5.451], [-4.539, -7.273, -5.451], [2.729, 0.0, -10.903]], "atoms": ["Cl* 0.00 0.00 0.00 → -0.88 0.77 0.39", "O* -2.14 1.55 1.02 → -3.00 1.60 1.05", "O* -1.16 -2.87 0.19 → 0.36 -2.85 -0.20", "O* 1.06 -2.88 -0.45 → 1.23 -0.06 -0.27", "Al* 0.50 -2.86 1.24 → 0.72 -2.89 1.51", "Al* -2.51 1.49 -0.70 → -2.64 1.51 -0.75", "Al* 0.78 -1.52 -1.62 → 0.78 -1.47 -1.37", "Al* 0.73 -4.40 -1.43 → 0.67 -4.34 -1.35", "Al* 0.93 0.02 2.03 → 0.87 0.03 1.53", "Al* -2.40 2.99 2.15 → -2.54 3.01 2.15", "Al* -2.48 0.13 2.24 → -2.55 0.00 2.16", "Al* -2.31 -1.53 -0.61 → -2.52 -1.40 -0.71", "Al* -2.29 -4.22 -0.62 → -2.47 -4.33 -0.72", "Al* -5.18 1.53 1.50 → -4.94 1.54 1.49", "Al* 3.46 0.11 -0.71 → 3.17 0.00 -0.71", "Al* -2.29 -2.88 1.83 → -2.43 -2.89 2.13", "Al* 0.66 1.67 -1.51 → 0.78 1.54 -1.38", "Al* 3.17 -2.88 -0.75 → 3.51 -2.96 -0.71", "O -2.35 -4.57 1.10 → -2.08 -4.33 0.98", "O -2.39 -1.19 1.12 → -2.22 -1.46 1.01", "O 2.54 -1.26 -1.18 → 2.63 -1.61 -1.23", "O -4.23 2.97 1.75 → -4.39 3.15 2.01", "O 2.56 -4.49 -1.18 → 2.49 -4.37 -0.93", "O 2.42 1.51 -0.96 → 2.60 1.62 -1.16", "O -4.32 0.12 1.94 → -4.37 -0.08 1.94", "O 0.83 -2.88 -2.88 → 0.74 -2.82 -2.70", "O 0.77 0.06 -2.70 → 0.81 0.08 -2.71", "O -2.51 1.52 3.52 → -2.58 1.46 3.49", "O -3.41 -2.88 -1.01 → -3.42 -2.88 -1.04", "O -0.57 0.08 2.87 → -0.50 -0.01 2.82", "O -1.21 1.54 -2.00 → -1.26 1.55 -2.04", "O -0.63 -2.85 2.72 → -0.58 -2.85 2.73", "O -3.42 2.96 -1.04 → -3.46 3.02 -1.09", "O 1.64 -1.51 1.78 → 1.69 -1.48 1.87", "O 1.55 -4.29 1.72 → 1.65 -4.34 1.77", "O -1.11 -4.32 -2.02 → -1.17 -4.30 -1.96", "O -1.13 -1.44 -2.04 → -1.16 -1.34 -1.89", "O 0.31 2.98 -0.23 → 0.45 3.00 -0.23", "O 1.70 1.54 1.81 → 1.73 1.53 1.84", "O -3.32 -0.03 -1.03 → -3.50 0.01 -1.06", "O -0.57 2.96 2.75 → -0.60 2.88 2.67", "O 3.79 0.04 1.00 → 3.78 0.01 0.97", "O -5.50 1.47 -0.20 → -5.55 1.53 -0.19", "O -2.09 4.42 0.97 → -2.12 4.39 0.98", "O 0.27 -5.77 -0.23 → 0.30 -5.78 -0.21", "Al 0.70 2.96 1.49 → 0.75 2.94 1.49", "O 3.74 -2.88 0.92 → 3.85 -2.89 1.00"]}, "run_times": ["r²SCAN single point, in the DFT code, 2 runs (101 atoms): 12 s each on 16 vCPUs (AMD EPYC).", "HSE06 single point, in the DFT code, 2 runs (101 atoms): 37 s each on 16 vCPUs (AMD EPYC).", "RPA+ single point on r²SCAN's orbitals, in the DFT code, 2 runs (101 atoms): 621 to 640 s each on 32 vCPUs (AMD EPYC).", "RPA+ single point on HSE06's orbitals, in the DFT code, 2 runs (101 atoms): 703 to 704 s each on 32 vCPUs (AMD EPYC).", "CCSD(T) within RPA+ single point on HSE06's orbitals, in the DFT code, 2 runs (101 atoms): 1,522 to 1,543 s each on 32 vCPUs (AMD EPYC)."]}